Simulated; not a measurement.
{"formula": "FeCoB2", "space_group": "Pmc2_1", "property": "plasma frequency and Fermi velocity", "method": {"name": "r²SCAN", "program": "Our DFT code and BoltzTraP2 26.3.1", "known_error": "In our tests on 28 metals, its plasma frequencies missed the measured ones by 13% in the median and were mostly too high, most of all in the magnets Fe and FeSn, at 1.7 and 2.6 times the measured."}, "notes": ["BoltzTraP2 interpolated the bands from 1185 irreducible k-points. The sums over the Fermi surface are at 300 K, without spin–orbit coupling. The plasma frequency is Drude's, unscreened. All electrons are taken to have one mean free path λ, which isn't calculated. Correlations that make electrons heavier are left out.", "These are the figures of the magnetic order that is given, and can change much with that order.", "The remaining notes are on the crystal's structure and ground state.", "r²SCAN puts the magnetic metals Cr, Fe and Co too low in energy beside many of their compounds, so one that has been made can seem unstable, most of all where that element is among its competing phases.", "r²SCAN can give a metal moments that are too large, or that the real one lacks, and can choose the wrong order."], "caution": "The crystal's structure or ground state is in some doubt; see the notes after the results.", "structure": {"cell": {"a": 2.974, "b": 3.954, "c": 5.296}, "sites": [["Fe", "2a", 0, 0.1219, 0], ["Co", "2b", 0.5, 0.3709, 0.3553], ["B", "2a", 0, 0.3803, 0.6423], ["B", "2b", 0.5, 0.1385, 0.7118]], "relaxed_in": "r²SCAN", "starting_structure": "a calculated one from the Materials Project"}, "values": {"plasma_frequency_eV": 1.73, "rms_fermi_velocity_1e5_m_per_s": 1.72, "resistivity_times_mean_free_path_1e-16_ohm_m2": 29.8, "lowest_plasma_frequency_eV": 1.0, "highest_plasma_frequency_eV": 2.14, "resistivity_times_mean_free_path_along_best_axis_1e-16_ohm_m2": 19.4, "resistivity_times_mean_free_path_along_worst_axis_1e-16_ohm_m2": 80.8}, "ground_state": {"method": "r²SCAN", "program": "our DFT code", "energy_above_hull_meV_per_atom": 41, "magnetic_order": "antiferromagnetic", "kind_of_order_is_decided_in_this_method": false}, "repeats": [{"of": "a sum over the Fermi surface", "report": ["Fermi surface at 300 K, on the structure that our DFT code relaxed, by BoltzTraP2 on VASP's bands in r²SCAN without spin–orbit coupling.", "The plasma frequency is 2.14 eV along a, 1.84 along b and 0.99 along c, with a root mean square of 1.73. The root-mean-square velocity is 1.72 × 10⁵ m/s. On its own k-mesh and at 300 K, this sum has 0.30 states per eV and atom at the Fermi level.", "With one mean free path for all electrons, the resistivity times that path is 19.3 × 10⁻¹⁶ Ω m² along a, 27.1 along b and 82.4 along c, with a harmonic mean of 29.8.", "Each run chooses its own uniform k-mesh, which here has 4,488 points, so part of any difference from another run may be the mesh's."], "run_times": {"this_calculation": ["BoltzTraP2, band interpolation and Boltzmann transport, 3 runs (16 atoms, 18 bands): from 5 s (168 irreducible k-points) to 11 s (1,185 irreducible k-points) on 4 vCPUs (AMD EPYC), summing to 23 s."]}}], "notes_on_the_results": {"notes": ["The plasma frequency is 2.14 eV along a, 1.84 along b and 1.00 along c, with a root mean square of 1.73. On their own k-mesh, these sums have 0.30 states per eV and atom at the Fermi level.", "The resistivity times λ is 19.4 × 10⁻¹⁶ Ω m² along a, 27.1 along b and 80.8 along c, with a harmonic mean of 29.8.", "The remaining notes are on the crystal's structure and ground state.", "The magnetic order is undecided, since the lowest states are too close to rank with confidence."]}, "run_times": {"this_property": ["Our DFT code, r²SCAN single point with band energies, 7 runs (16 atoms, 780 k-points, spin-polarised): from 49 s (bands at 168 k-points) to 68 s (bands at 395 k-points) on 16 vCPUs (AMD EPYC), summing to 7.3 min.", "BoltzTraP2, band interpolation and Boltzmann transport, 3 runs (16 atoms, 18 bands): from 6 s (168 irreducible k-points) to 11 s (1,185 irreducible k-points) on 4 vCPUs (Intel Xeon), summing to 23 s.", "Together these used 2.0 vCPU-hours."]}}